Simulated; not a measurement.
{"series": "ZnO with 2n Na on cation sites and n anion vacancies, in a cell of 48 formula units, stress-free", "what_changes": "the number n", "about": "These values are gathered from the members' own records, and the series may have further members that aren't given here. A pair of members is compared in the methods that have both. The methods disagree on it if two put it in opposite orders, each by more than any stated margin, and it's otherwise too close to tell if one is within that margin. Signs are counted likewise. A percentage is null where the mean size is within the margin. Agreement between methods doesn't show that they're right.", "quantities": [{"quantity": "the rock salt phase's energy over the wurtzite phase's, in meV per formula unit", "methods_and_checks": ["DFT, from structures that the learned potential PET-MAD proposed. Each semilocal functional has its own relaxations, and any other method is a single point on those of r²SCAN+rVV10. Rock salt's cations are always quasi-random. The nearest checks against measurements follow, for r²SCAN+rVV10. The dopant's share past which rock salt is lower than wurtzite, against where it first appears in films: 33% off on 4 values (mark 25%). This missed our marks. It's 49% against 35 to 40% in AlScN, 37% against 58% in ZnMgO, and 19% against 30% in AlCrN."], "members": [{"member": "n = 0 (Zn48O48)", "r²SCAN+rVV10": 151.7, "r²SCAN": 205.9, "PBEsol": 224.2, "LDA": 216.7, "HSE06": 263.4, "RPA@r²SCAN": 161.8}, {"member": "n = 1 (Zn46Na2O47)", "r²SCAN+rVV10": 107.3, "r²SCAN": 161.0, "PBEsol": 179.1, "LDA": 165.6, "HSE06": 221.7}, {"member": "n = 2 (Zn44Na4O46)", "r²SCAN+rVV10": 65.1, "r²SCAN": 117.4, "PBEsol": 135.9, "LDA": 117.6, "HSE06": 179.2}], "agreement": {"margin": 2.0, "all methods": {"on_each_member's_sign": {"agree": 3, "disagree": 0}, "on_each_pair's_order": {"agree": 3, "disagree": 0}}, "r²SCAN against r²SCAN+rVV10": {"on_each_member's_sign": {"agree": 3, "disagree": 0}, "on_each_pair's_order": {"agree": 3, "disagree": 0}, "mean_difference": 53.4, "mean_absolute_difference_as_percent_of_the_mean_size": 49.4, "mean_absolute_difference_in_changes_between_members_as_percent_of_their_mean_size": 2.2}, "PBEsol against r²SCAN+rVV10": {"on_each_member's_sign": {"agree": 3, "disagree": 0}, "on_each_pair's_order": {"agree": 3, "disagree": 0}, "mean_difference": 71.7, "mean_absolute_difference_as_percent_of_the_mean_size": 66.4, "mean_absolute_difference_in_changes_between_members_as_percent_of_their_mean_size": 2.0}, "LDA against r²SCAN+rVV10": {"on_each_member's_sign": {"agree": 3, "disagree": 0}, "on_each_pair's_order": {"agree": 3, "disagree": 0}, "mean_difference": 58.6, "mean_absolute_difference_as_percent_of_the_mean_size": 54.2, "mean_absolute_difference_in_changes_between_members_as_percent_of_their_mean_size": 14.4}, "HSE06 against r²SCAN+rVV10": {"on_each_member's_sign": {"agree": 3, "disagree": 0}, "on_each_pair's_order": {"agree": 3, "disagree": 0}, "mean_difference": 113.0, "mean_absolute_difference_as_percent_of_the_mean_size": 105.0, "mean_absolute_difference_in_changes_between_members_as_percent_of_their_mean_size": 3.1}}}, {"quantity": "the wurtzite phase's gap, in eV", "methods_and_checks": ["DFT, from structures that the learned potential PET-MAD proposed. Each semilocal functional has its own relaxations, and any other method is a single point on those of r²SCAN+rVV10. The gap counts a defect's level. The nearest checks against measurements follow. The HSE06 gap, against AlScN, AlBN, AlYN and ZnMgO films: 12% off on 13 values (mark 10%); the changes are 39% off; 7 of 8 go the right way. This missed our marks."], "members": [{"member": "n = 0 (Zn48O48)", "r²SCAN+rVV10": 1.21, "r²SCAN": 1.26, "PBEsol": 0.72, "LDA": 0.81, "HSE06": 2.57, "G₀W₀@r²SCAN": 3.09}, {"member": "n = 1 (Zn46Na2O47)", "r²SCAN+rVV10": 1.14, "r²SCAN": 1.19, "PBEsol": 0.7, "LDA": 0.77, "HSE06": 2.46}, {"member": "n = 2 (Zn44Na4O46)", "r²SCAN+rVV10": 0.99, "r²SCAN": 1.05, "PBEsol": 0.58, "LDA": 0.63, "HSE06": 2.26}], "agreement": {"margin": 0.03, "all methods": {"on_each_member's_sign": {"agree": 3, "disagree": 0}, "on_each_pair's_order": {"agree": 2, "disagree": 0, "too_close_to_tell": 1}}, "r²SCAN against r²SCAN+rVV10": {"on_each_member's_sign": {"agree": 3, "disagree": 0}, "on_each_pair's_order": {"agree": 3, "disagree": 0}, "mean_difference": 0.0533, "mean_absolute_difference_as_percent_of_the_mean_size": 4.8, "mean_absolute_difference_in_changes_between_members_as_percent_of_their_mean_size": 4.5}, "PBEsol against r²SCAN+rVV10": {"on_each_member's_sign": {"agree": 3, "disagree": 0}, "on_each_pair's_order": {"agree": 2, "disagree": 0, "too_close_to_tell": 1}, "mean_difference": -0.447, "mean_absolute_difference_as_percent_of_the_mean_size": 40.1, "mean_absolute_difference_in_changes_between_members_as_percent_of_their_mean_size": 36.4}, "LDA against r²SCAN+rVV10": {"on_each_member's_sign": {"agree": 3, "disagree": 0}, "on_each_pair's_order": {"agree": 3, "disagree": 0}, "mean_difference": -0.377, "mean_absolute_difference_as_percent_of_the_mean_size": 33.8, "mean_absolute_difference_in_changes_between_members_as_percent_of_their_mean_size": 18.2}, "HSE06 against r²SCAN+rVV10": {"on_each_member's_sign": {"agree": 3, "disagree": 0}, "on_each_pair's_order": {"agree": 3, "disagree": 0}, "mean_difference": 1.32, "mean_absolute_difference_as_percent_of_the_mean_size": 118.3, "mean_absolute_difference_in_changes_between_members_as_percent_of_their_mean_size": 40.9}}}, {"quantity": "the barrier to uniform reversal by the layered hexagonal structure, in meV per formula unit", "methods_and_checks": ["DFT, from structures that the learned potential PET-MAD proposed. Each semilocal functional has its own relaxations, and any other method is a single point on those of r²SCAN+rVV10. A barrier is its top over the starting state, so it leaves out the larger climb from any lower structure on the way. Barriers have no measured values. The nearest checks against measurements follow, for r²SCAN+rVV10. The steepest slope of a uniform reversal's energy against its polarisation, in stress-free cells, against alloy films' coercive fields: 4.0 times as large on 9 values (mark 50%). This missed our marks. In clamped AlScN it's 6 times. Films switch by nuclei and moving walls. That slope's relative changes, against those of coercive fields: the changes are 39% off; 12 of 14 go the right way. This met our marks."], "members": [{"member": "n = 0 (Zn48O48)", "r²SCAN+rVV10": 107.6, "r²SCAN": 118.8, "PBEsol": 121.7, "LDA": 124.4, "HSE06": 131.2, "RPA@r²SCAN": 106.7}, {"member": "n = 1 (Zn46Na2O47)", "r²SCAN+rVV10": 82.3, "r²SCAN": 94.1, "PBEsol": 98.3, "LDA": 97.5, "HSE06": 107.7}, {"member": "n = 2 (Zn44Na4O46)", "r²SCAN+rVV10": 78.1, "r²SCAN": 90.3, "PBEsol": 95.0, "LDA": 92.4, "HSE06": 104.7}], "agreement": {"margin": 2.0, "all methods": {"on_each_member's_sign": {"agree": 3, "disagree": 0}, "on_each_pair's_order": {"agree": 3, "disagree": 0}}, "r²SCAN against r²SCAN+rVV10": {"on_each_member's_sign": {"agree": 3, "disagree": 0}, "on_each_pair's_order": {"agree": 3, "disagree": 0}, "mean_difference": 11.7, "mean_absolute_difference_as_percent_of_the_mean_size": 13.1, "mean_absolute_difference_in_changes_between_members_as_percent_of_their_mean_size": 3.4}, "PBEsol against r²SCAN+rVV10": {"on_each_member's_sign": {"agree": 3, "disagree": 0}, "on_each_pair's_order": {"agree": 3, "disagree": 0}, "mean_difference": 15.7, "mean_absolute_difference_as_percent_of_the_mean_size": 17.5, "mean_absolute_difference_in_changes_between_members_as_percent_of_their_mean_size": 9.5}, "LDA against r²SCAN+rVV10": {"on_each_member's_sign": {"agree": 3, "disagree": 0}, "on_each_pair's_order": {"agree": 3, "disagree": 0}, "mean_difference": 15.4, "mean_absolute_difference_as_percent_of_the_mean_size": 17.3, "mean_absolute_difference_in_changes_between_members_as_percent_of_their_mean_size": 8.5}, "HSE06 against r²SCAN+rVV10": {"on_each_member's_sign": {"agree": 3, "disagree": 0}, "on_each_pair's_order": {"agree": 3, "disagree": 0}, "mean_difference": 25.2, "mean_absolute_difference_as_percent_of_the_mean_size": 28.2, "mean_absolute_difference_in_changes_between_members_as_percent_of_their_mean_size": 10.2}}}, {"quantity": "the barrier on the lowest free path found, in meV per formula unit", "methods_and_checks": ["DFT, from structures that the learned potential PET-MAD proposed. Each semilocal functional has its own relaxations, and any other method is a single point on those of r²SCAN+rVV10. A barrier is its top over the starting state, so it leaves out the larger climb from any lower structure on the way. On a free path the rows of atoms needn't reverse in step, so its barrier depends on the cell's size. The main method is r²SCAN+rVV10. The other methods have only the saddle that is highest in the main one. Barriers have no measured values. The nearest checks against measurements follow, for r²SCAN+rVV10. The steepest slope of a uniform reversal's energy against its polarisation, in stress-free cells, against alloy films' coercive fields: 4.0 times as large on 9 values (mark 50%). This missed our marks. In clamped AlScN it's 6 times. Films switch by nuclei and moving walls. That slope's relative changes, against those of coercive fields: the changes are 39% off; 12 of 14 go the right way. This met our marks."], "members": [{"member": "n = 0 (Zn48O48)", "r²SCAN+rVV10": 66.9, "r²SCAN": 61.9, "PBEsol": 59.8, "LDA": 67.2, "HSE06": 55.7}, {"member": "n = 1 (Zn46Na2O47)", "r²SCAN+rVV10": 55.2, "r²SCAN": 50.7, "PBEsol": 49.0, "LDA": 55.5, "HSE06": 44.9}, {"member": "n = 2 (Zn44Na4O46)", "r²SCAN+rVV10": 49.8, "r²SCAN": 45.6, "PBEsol": 44.4, "LDA": 50.4, "HSE06": 40.4}], "agreement": {"margin": 2.0, "all methods": {"on_each_member's_sign": {"agree": 3, "disagree": 0}, "on_each_pair's_order": {"agree": 3, "disagree": 0}}, "r²SCAN against r²SCAN+rVV10": {"on_each_member's_sign": {"agree": 3, "disagree": 0}, "on_each_pair's_order": {"agree": 3, "disagree": 0}, "mean_difference": -4.57, "mean_absolute_difference_as_percent_of_the_mean_size": 8.0, "mean_absolute_difference_in_changes_between_members_as_percent_of_their_mean_size": 4.7}, "PBEsol against r²SCAN+rVV10": {"on_each_member's_sign": {"agree": 3, "disagree": 0}, "on_each_pair's_order": {"agree": 3, "disagree": 0}, "mean_difference": -6.23, "mean_absolute_difference_as_percent_of_the_mean_size": 10.9, "mean_absolute_difference_in_changes_between_members_as_percent_of_their_mean_size": 9.9}, "LDA against r²SCAN+rVV10": {"on_each_member's_sign": {"agree": 3, "disagree": 0}, "on_each_pair's_order": {"agree": 3, "disagree": 0}, "mean_difference": 0.4, "mean_absolute_difference_as_percent_of_the_mean_size": 0.7, "mean_absolute_difference_in_changes_between_members_as_percent_of_their_mean_size": 1.8}, "HSE06 against r²SCAN+rVV10": {"on_each_member's_sign": {"agree": 3, "disagree": 0}, "on_each_pair's_order": {"agree": 3, "disagree": 0}, "mean_difference": -10.3, "mean_absolute_difference_as_percent_of_the_mean_size": 18.0, "mean_absolute_difference_in_changes_between_members_as_percent_of_their_mean_size": 10.5}}}, {"quantity": "the polarisation that reverses by the layered hexagonal structure, in μC/cm²", "methods_and_checks": ["DFT, from structures that the learned potential PET-MAD proposed. Each semilocal functional has its own relaxations, and any other method is a single point on those of r²SCAN+rVV10. The nearest checks against measurements follow, for r²SCAN+rVV10. The polarisation, against the remanent one of AlScN, AlBN, AlYN, AlGdN, GaScN and ZnMgO films: 7% off on 15 values (mark 10%); the changes are 37% off; 6 of 6 go the right way. This met our marks."], "members": [{"member": "n = 0 (Zn48O48)", "r²SCAN+rVV10": 85.4, "r²SCAN": 84.9, "PBEsol": 85.6, "LDA": 88.3}, {"member": "n = 1 (Zn46Na2O47)", "r²SCAN+rVV10": 81.2, "r²SCAN": 80.7, "PBEsol": 81.4, "LDA": 83.9}, {"member": "n = 2 (Zn44Na4O46)", "r²SCAN+rVV10": 79.2, "r²SCAN": 78.6, "PBEsol": 79.2, "LDA": 81.6}], "agreement": {"margin": 0.3, "all methods": {"on_each_member's_sign": {"agree": 3, "disagree": 0}, "on_each_pair's_order": {"agree": 3, "disagree": 0}}, "r²SCAN against r²SCAN+rVV10": {"on_each_member's_sign": {"agree": 3, "disagree": 0}, "on_each_pair's_order": {"agree": 3, "disagree": 0}, "mean_difference": -0.533, "mean_absolute_difference_as_percent_of_the_mean_size": 0.7, "mean_absolute_difference_in_changes_between_members_as_percent_of_their_mean_size": 1.6}, "PBEsol against r²SCAN+rVV10": {"on_each_member's_sign": {"agree": 3, "disagree": 0}, "on_each_pair's_order": {"agree": 3, "disagree": 0}, "mean_difference": 0.133, "mean_absolute_difference_as_percent_of_the_mean_size": 0.2, "mean_absolute_difference_in_changes_between_members_as_percent_of_their_mean_size": 3.2}, "LDA against r²SCAN+rVV10": {"on_each_member's_sign": {"agree": 3, "disagree": 0}, "on_each_pair's_order": {"agree": 3, "disagree": 0}, "mean_difference": 2.67, "mean_absolute_difference_as_percent_of_the_mean_size": 3.3, "mean_absolute_difference_in_changes_between_members_as_percent_of_their_mean_size": 8.1}}}]}